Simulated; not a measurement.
{"formula": "ZrZn2", "space_group": "Fd-3m", "property": "sound speeds, the Debye temperature, and rough estimates of the thermal conductivity", "method": {"name": "Christoffel's equation for sound, starting from the crystal as relaxed in optB88-vdW", "program": "VASP 6.6.1", "run_in": "optB88-vdW", "by_quantity": ["Debye temperature, longitudinal speed of sound, transverse speed of sound: optB88-vdW, from the elastic constants"], "in_general": "The elastic constants, from strained cells in the ground state's own method, give the speeds and the Debye temperature. Cahill's model gives the conductivity of a glass, and Slack's formula a rough one for the crystal, with no scattering calculated and the anharmonicity guessed from Poisson's ratio. In our test on 51 measured crystals, with r²SCAN's elastic constants, Slack's was typically off by a factor of 2.6, either way. The ground state's own program gives the stresses. Our own scripts fit the elastic constants to them, and apply the published formulas."}, "values": {"longitudinal_sound_speed_of_a_polycrystal_in_km/s": 5.0, "shear_sound_speed_of_a_polycrystal_in_km/s": 2.79, "Debye_mean_of_the_sound_speeds_in_km/s": 3.1, "highest_sound_speed_in_any_direction_in_km/s": 5.01, "lowest_sound_speed_in_any_direction_in_km/s": 2.76, "acoustic_impedance_of_a_polycrystal_in_MRayl": 36.7, "Debye_temperature_from_the_elastic_constants_in_K": 361, "least_lattice_thermal_conductivity_at_300_K_by_Cahill's_model_in_W/(m_K)": 0.82, "lattice_thermal_conductivity_at_300_K_by_Slack's_formula_in_W/(m_K)": null}, "structure": {"origin_choice": 2, "cell": {"a": 7.378}, "sites": [["Zr", "8a", 0.125, 0.125, 0.125], ["Zn", "16d", 0.5, 0.5, 0.5]], "relaxed_in": "optB88-vdW", "starting_structure": "a measured one from the Crystallography Open Database"}, "notes_on_the_results": {"notes": ["Sound, from the elastic constants by VASP's optB88-vdW: in a polycrystal 5.00 km/s lengthwise and 2.79 in shear, from a bulk modulus of 107 GPa, a shear modulus of 57.0 GPa and a density of 7.34 g/cm³. Its acoustic impedance is 36.7 MRayl.", "The three waves' speeds in km/s are 4.98, 2.80 and 2.80 along a. Over all directions they range from 2.76 to 5.01.", "Debye temperature: 361 K, from a mean speed of 3.10 km/s, which is over the single crystal's directions and weights the slowest waves most.", "Cahill's model gives 0.82 W/(m K) at 300 K for the conductivity that its lattice would have as a glass, which is roughly the least that it could have.", "In optB88-vdW it is a metal, whose electrons carry and scatter heat, so Slack's estimate is left out."]}, "run_times": {"this_calculation": ["The learned potential PET-OMat, finite-difference Hessian to precondition DFT's relaxation, 3 runs (6 atoms): 1 to 11 s each on 4 vCPUs (AMD EPYC), summing to 22 s.", "VASP, optB88-vdW relaxation in a fixed cell for the elastic constants, 3 runs (6 atoms, 13×13×13 k-mesh, spin-polarised): from 2.1 min (1 step) to 13 min (3 steps) on 16 vCPUs (Intel Xeon), summing to 29 min.", "Together these used 7.7 vCPU-hours."]}}